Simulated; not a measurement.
{"formula": "SrMgIn2Al", "space_group": "I-4m2", "property": "plasma frequency and Fermi velocity", "method": {"name": "r²SCAN", "program": "The DFT code and BoltzTraP2 26.3.1", "known_error": "In our tests on 28 metals, its plasma frequencies missed the measured ones by 13% in the median and were mostly too high, most of all in the magnets Fe and FeSn, at 1.7 and 2.6 times the measured."}, "notes": ["BoltzTraP2 interpolated the bands from 153 irreducible k-points. The sums over the Fermi surface are at 300 K, without spin–orbit coupling. The plasma frequency is Drude's, unscreened. All electrons are taken to have one mean free path λ, which isn't calculated. Correlations that make electrons heavier are left out."], "structure": {"cell": {"a": 4.598, "c": 12.429}, "sites": [["Sr", "2a", 0, 0, 0], ["Mg", "2c", 0, 0.5, 0.25], ["In", "4e", 0, 0, 0.3856], ["Al", "2d", 0, 0.5, 0.75]], "relaxed_in": "r²SCAN", "starting_structure": "a calculated one from the Alexandria database"}, "values": {"plasma_frequency_eV": 4.28, "rms_fermi_velocity_1e5_m_per_s": 9.14, "resistivity_times_mean_free_path_1e-16_ohm_m2": 25.2, "lowest_plasma_frequency_eV": 2.76, "highest_plasma_frequency_eV": 4.86, "resistivity_times_mean_free_path_along_best_axis_1e-16_ohm_m2": 19.7, "resistivity_times_mean_free_path_along_worst_axis_1e-16_ohm_m2": 57.1}, "ground_state": {"method": "r²SCAN", "program": "dft", "energy_above_hull_meV_per_atom": 9, "magnetic_order": "none"}, "notes_on_the_results": {"notes": ["The plasma frequency is 4.86 eV in the ab plane and 2.76 along c, with a root mean square of 4.28. On their own k-mesh, these sums have 0.22 states per eV and atom at the Fermi level.", "The resistivity times λ is 19.7 × 10⁻¹⁶ Ω m² in the ab plane and 57.1 along c, with a harmonic mean of 25.2."]}, "run_times": {"this_property": ["r²SCAN single point with band energies, 3 runs (5 atoms, 400 k-points): from 15 s (bands at 65 k-points) to 42 s (bands at 320 k-points) on 4 vCPUs, summing to 73 s.", "BoltzTraP2, band interpolation and Boltzmann transport, 2 runs (5 atoms, 3 bands): 9 s (65 irreducible k-points) and 10 s (153 irreducible k-points) on 4 vCPUs (AMD EPYC).", "Together these used 6.1 vCPU-minutes."]}}